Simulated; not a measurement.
{"formula": "GaPSe4", "space_group": "P222", "property": "Bader charges", "method": {"name": "r²SCAN+rVV10, with Bader's analysis of the density", "program": "our DFT code", "known_error": "In our tests on over 100 crystals, our DFT code's and VASP's mean charges of an element differed by 0.01 e in the median, and by about 0.3 e at most, in perchlorates, where our DFT code's match a calculation with all the electrons."}, "notes": ["A Bader charge is not an oxidation state: in a salt it's usually smaller, and in an alloy it also counts how the atoms share the space.", "Our own script averages the atoms' charges, and gives any maximum of the density on a bond between two like atoms of a non-metal or metalloid to those atoms.", "The remaining notes are on the crystal's structure and ground state.", "The gap in r²SCAN+rVV10 is typically 20 to 30% too narrow, by our tests."], "structure": {"cell": {"a": 6.074, "b": 6.089, "c": 9.105}, "sites": [["Ga", "1a", 0, 0, 0], ["Ga", "1g", 0, 0.5, 0.5], ["P", "1b", 0.5, 0, 0], ["P", "1d", 0, 0, 0.5], ["Se", "4u", 0.2124, 0.2295, 0.3708], ["Se", "4u", 0.2723, 0.2181, 0.875]], "relaxed_in": "r²SCAN+rVV10", "starting_structure": "a calculated one from the Open Quantum Materials Database"}, "values": {"mean_charges_e": {"Ga": 1.09, "P": 0.52, "Se": -0.4}, "mean_basin_volumes_Å3": {"Ga": 14.2, "P": 14.9, "Se": 34.8}}, "ground_state": {"method": "r²SCAN+rVV10", "program": "our DFT code", "energy_above_hull_meV_per_atom": 45, "magnetic_order": "none"}, "notes_on_the_results": {"notes": ["The remaining notes are on the crystal's structure and ground state.", "The crystal lies 45 meV per atom above another structure of this formula, one built by analogy with a form of GaPS₄, in space group P2_1/c."]}, "run_times": {"this_property": ["Our DFT code, r²SCAN+rVV10 single point with Bader charges (12 atoms, 120 k-points): 42 s on 4 vCPUs (AMD EPYC)."]}}